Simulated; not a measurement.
{"material": "amorphous SiO₂/largely crystalline HfO₂ with an oxide layer of 50% Ho and 50% Tl", "family": "dipole layers between amorphous silica and largely crystalline hafnia", "design": {"dopant": "Ho", "codopant": "Tl", "share": 50}, "added_cations_1e14_per_cm2": {"Ho": 3.63, "Tl": 3.63}, "method": "Learned potentials made this structure. NEP89 quenched the two films, and PET-MAD relaxed them, and then, with every mass set to 25 u, melted the middle of the stack at 5000 K, held it at 3200 K for 4.5 ps, cooled it to 1400 K in 9 ps and then to 100 K, and relaxed it. r²SCAN in our DFT code at 500 eV (PAW, Γ point, dipole correction) then relaxed it for up to 12 steps, towards 0.12 eV/Å. Atoms tagged 0 stayed where the potentials put them, and those tagged 2 moved as one body. The undoped stacks' and crystalline oxides' values were calculated beforehand in our DFT code, with the same PAW files. A threshold shift is the vacuum step of a blank, which is the same stack with a layer of HfO₂, less this stack's. The learned potential is poor for open 4f shells, so it melted Y in place of Ho, and only the DFT relaxation tells the two apart. There Ho is trivalent, with its 4f electrons held in the core, so their levels are left out of the gap.", "check_against_measurements": "This method missed its check: for six elements, differences between mean shifts were 0.32 V off, where 0.25 was allowed and predicting no change gives 0.44. That supports a large change's direction, and not its size. The other quantities are unchecked. No measured shift was compared for Ho. No measured shift was compared for Tl.", "limits": "There is no silicon channel, gate metal or fixed charge, and the layer was put at the interface by hand. The potentials have no explicit long-range electrostatics. PET-MAD's energies favour large dipoles more than r²SCAN's do, so it probably exaggerates differences between layers. The slab's free faces can set its gap. The melt's height is fixed by an assumed volume for each oxide, which the added thickness mostly repeats.", "note": "This is one small glass. Its step scatters from glass to glass by 0.6 to 1.2 V, depending on the layer, so only the mean of many is a prediction. A state's shares are as our DFT code divides it among the atoms, and another division would give other shares.", "caution": "Some of these results are doubtful; see the notes after them.", "zero_of_the_shifts": "The blank only adds HfO₂ to HfO₂, which should shift nothing, yet its vacuum step lies 0.26 ± 0.05 V from that of the stack with no layer, for an unknown cause. So the zero of these shifts is unsure by about that much, and those from the blank were mostly more negative than the measured ones.", "threshold_shift_of_all_cells_V": {"mean": -0.807, "standard_error": 0.076, "cells": 126, "mean_from_the_stack_with_no_layer": -0.536}, "r2SCAN": {"vacuum_step_hafnia_less_silica_eV": -1.472, "slab_gap_eV": 3.66, "highest_filled_state_shares": {"O": 0.6, "Si": 0.02, "Hf": 0.01, "Tl": 0.36, "Ho": 0.0}, "lowest_empty_state_shares": {"O": 0.4, "Si": 0.02, "Hf": 0.09, "Tl": 0.46, "Ho": 0.02}, "threshold_shift_V": 0.057, "largest_force_left_eV_per_angstrom": 0.087, "dopants": {"Ho": {"effective_coordination_number": 5.31, "oxygen_bond_angstrom": 2.249, "share_of_its_oxygens_on_Si": 0.5, "share_of_its_oxygens_on_Hf": 0.45}, "Tl": {"effective_coordination_number": 3.72, "oxygen_bond_angstrom": 2.659, "share_of_its_oxygens_on_Si": 0.57, "share_of_its_oxygens_on_Hf": 0.5}}, "Si_O_Si_bridges": 42, "oxygens_on_one_Si": 12, "O_O_bonds": 0}, "structure_from_the_learned_potentials": {"cell_angstrom": [10.5, 10.5, 29.0], "elements": "O O O O O Si Si O Si Si Si O Si Si O O O Si O Si Si O O Si Si Si O O O O O Si O O O O O O O O Si O O O Si O O O O O O O O Si O O O Si Si O Si Si Si O Si O Si O O O O O Hf O O O Hf O Hf O O O O O O O Hf O O O Hf Hf O O O O Hf O O O O O O Hf Hf O Hf O Hf O O Hf O O Hf Hf O O Hf O Hf O Hf O Hf O Hf O O Hf O Hf O O Hf O O O O O O O Hf Hf Tl O O Tl Ho Ho O O O Tl O Tl O O Ho Ho", "tags": "1010110000001111001011010011000100110011101000010101110010110100101101102112222212121122122122212121111111122221112221122112111222121212212112111111111111111111", "positions_angstrom": [[0.001, 7.546, 10.842], [6.463, 9.793, 5.178], [9.645, 5.055, 10.123], [7.145, 3.904, 5.558], [5.734, 4.663, 12.284], [9.406, 0.836, 8.979], [5.062, 9.721, 6.016], [4.737, 3.018, 6.102], [2.286, 0.317, 6.095], [1.471, 7.931, 7.364], [6.609, 5.971, 8.451], [3.157, 4.156, 7.832], [2.382, 4.155, 16.722], [0.369, 5.936, 10.884], [1.402, 8.301, 8.932], [6.485, 1.84, 12.855], [5.326, 6.929, 8.076], [5.747, 4.28, 6.293], [4.321, 9.337, 15.215], [3.699, 2.698, 7.291], [0.66, 8.91, 10.23], [5.456, 2.602, 10.69], [3.79, 0.089, 5.459], [6.343, 3.131, 11.946], [8.681, 3.822, 6.126], [6.807, 9.943, 8.445], [10.089, 10.088, 9.8], [7.409, 9.258, 12.628], [4.597, 8.189, 5.906], [6.177, 4.528, 7.844], [0.676, 4.201, 8.47], [4.034, 2.174, 10.051], [8.748, 3.639, 7.746], [8.982, 10.395, 5.238], [0.539, 5.454, 12.389], [6.763, 5.928, 10.049], [1.889, 9.407, 6.807], [8.011, 6.479, 7.73], [9.748, 2.281, 9.684], [7.763, 0.72, 8.976], [2.141, 4.346, 9.126], [4.516, 2.015, 8.51], [7.766, 3.861, 11.483], [9.978, 0.842, 7.455], [9.97, 1.032, 5.839], [5.452, 10.163, 7.555], [8.366, 7.775, 5.416], [2.761, 3.186, 10.147], [2.732, 6.909, 7.112], [4.208, 9.439, 12.457], [0.962, 0.732, 5.231], [6.546, 7.778, 18.027], [3.695, 0.806, 10.89], [4.294, 8.456, 13.826], [9.45, 2.54, 5.479], [2.49, 1.681, 6.969], [7.723, 6.509, 12.456], [7.912, 9.303, 5.757], [7.239, 7.839, 13.32], [6.346, 9.292, 9.811], [9.066, 6.73, 6.47], [7.064, 5.372, 11.526], [4.341, 6.862, 6.767], [4.889, 5.607, 5.862], [2.869, 10.426, 12.073], [9.337, 5.275, 5.788], [9.733, 3.796, 9.052], [8.013, 7.831, 14.746], [0.046, 7.358, 6.8], [3.037, 7.486, 13.948], [1.838, 5.639, 10.081], [7.828, 9.237, 7.39], [9.55, 9.353, 22.282], [1.338, 0.976, 18.046], [1.448, 5.789, 19.872], [0.163, 0.603, 22.003], [6.881, 7.602, 23.373], [5.73, 2.353, 23.812], [4.291, 2.351, 22.293], [2.922, 9.344, 23.755], [9.248, 9.354, 20.116], [0.478, 5.853, 23.818], [1.533, 9.545, 16.183], [5.731, 5.856, 23.812], [6.78, 5.894, 19.716], [6.756, 2.205, 19.852], [6.882, 4.104, 23.378], [2.921, 5.848, 23.766], [9.228, 0.79, 18.093], [0.163, 4.101, 22.006], [9.547, 2.353, 22.285], [2.536, 7.551, 19.654], [2.885, 0.601, 21.808], [5.41, 4.101, 21.997], [2.922, 2.343, 23.771], [4.029, 5.796, 20.071], [9.549, 5.853, 22.281], [4.999, 1.949, 16.299], [0.478, 2.35, 23.822], [9.248, 2.272, 20.221], [6.473, 0.402, 18.103], [1.56, 9.353, 19.682], [9.398, 5.747, 16.447], [5.277, 2.102, 18.277], [10.347, 5.859, 18.299], [4.013, 9.27, 20.188], [7.854, 6.933, 16.463], [5.412, 7.599, 21.987], [4.293, 5.849, 22.292], [2.888, 7.589, 21.807], [8.169, 2.357, 23.75], [7.942, 7.704, 19.721], [6.692, 9.331, 20.055], [6.186, 3.957, 18.24], [1.63, 7.598, 23.392], [1.628, 4.098, 23.398], [8.138, 4.103, 21.794], [9.084, 7.709, 17.997], [5.327, 5.84, 18.302], [8.138, 0.607, 21.793], [6.879, 0.604, 23.376], [9.294, 6.005, 20.063], [2.564, 0.646, 19.658], [8.169, 9.354, 23.743], [2.604, 4.147, 19.735], [1.162, 4.1, 17.909], [7.941, 0.528, 19.668], [2.886, 4.091, 21.814], [0.479, 9.351, 23.82], [4.295, 9.349, 22.284], [9.162, 3.994, 18.347], [1.63, 0.599, 23.394], [3.908, 0.362, 18.139], [0.166, 7.604, 21.998], [7.713, 4.002, 19.703], [5.73, 9.353, 23.806], [8.17, 5.857, 23.745], [3.99, 2.368, 19.96], [8.14, 7.601, 21.791], [3.941, 7.608, 18.073], [6.149, 5.892, 16.432], [5.408, 0.603, 21.991], [10.452, 2.372, 18.606], [5.259, 9.309, 18.623], [6.275, 3.753, 15.202], [1.434, 2.474, 20.029], [1.716, 9.599, 11.278], [9.795, 4.33, 14.02], [2.62, 7.704, 16.118], [2.919, 0.742, 15.683], [5.65, 7.59, 13.605], [3.641, 4.276, 17.861], [2.54, 0.674, 13.423], [2.892, 5.028, 13.258], [1.232, 7.371, 17.955], [6.838, 0.382, 15.391], [2.293, 5.521, 15.92], [2.276, 2.824, 15.882], [6.096, 10.467, 11.536], [0.207, 9.499, 17.936]]}, "structure_after_r2SCAN": {"cell_angstrom": [10.5, 10.5, 29.0], "elements": "O O O O O Si Si O Si Si Si O Si Si O O O Si O Si Si O O Si Si Si O O O O O Si O O O O O O O O Si O O O Si O O O O O O O O Si O O O Si Si O Si Si Si O Si O Si O O O O O Hf O O O Hf O Hf O O O O O O O Hf O O O Hf Hf O O O O Hf O O O O O O Hf Hf O Hf O Hf O O Hf O O Hf Hf O O Hf O Hf O Hf O Hf O Hf O O Hf O Hf O O Hf O O O O O O O Hf Hf Tl O O Tl Ho Ho O O O Tl O Tl O O Ho Ho", "tags": "1010110000001111001011010011000100110011101000010101110010110100101101102112222212121122122122212121111111122221112221122112111222121212212112111111111111111111", "positions_angstrom": [[-0.037, 7.494, 10.841], [6.463, 9.793, 5.178], [9.628, 5.042, 10.1], [7.145, 3.904, 5.558], [5.864, 4.566, 12.378], [9.39, 0.822, 8.971], [5.062, 9.721, 6.016], [4.737, 3.018, 6.102], [2.286, 0.317, 6.095], [1.471, 7.931, 7.364], [6.609, 5.971, 8.451], [3.157, 4.156, 7.832], [1.923, 3.78, 16.347], [0.355, 5.89, 10.885], [1.369, 8.259, 8.926], [6.574, 1.714, 12.706], [5.326, 6.929, 8.076], [5.747, 4.28, 6.293], [4.074, 8.964, 15.123], [3.699, 2.698, 7.291], [0.592, 8.852, 10.199], [5.336, 2.643, 10.719], [3.79, 0.089, 5.459], [6.381, 3.05, 11.879], [8.681, 3.822, 6.126], [6.807, 9.943, 8.445], [10.038, 10.044, 9.774], [7.366, 9.162, 12.525], [4.597, 8.189, 5.906], [6.177, 4.528, 7.844], [0.676, 4.201, 8.47], [3.982, 2.13, 10.038], [8.748, 3.639, 7.746], [8.982, 10.395, 5.238], [0.527, 5.354, 12.367], [6.714, 5.899, 10.052], [1.889, 9.407, 6.807], [8.011, 6.479, 7.73], [9.766, 2.258, 9.675], [7.748, 0.727, 8.961], [2.133, 4.328, 9.119], [4.516, 2.015, 8.51], [7.763, 3.763, 11.294], [9.978, 0.842, 7.455], [9.97, 1.032, 5.839], [5.452, 10.163, 7.555], [8.366, 7.775, 5.416], [2.682, 3.109, 10.11], [2.732, 6.909, 7.112], [4.147, 9.309, 12.388], [0.962, 0.732, 5.231], [6.101, 7.325, 17.665], [3.678, 0.731, 10.853], [4.184, 8.202, 13.676], [9.45, 2.54, 5.479], [2.49, 1.681, 6.969], [7.786, 6.426, 12.383], [7.912, 9.303, 5.757], [7.192, 7.735, 13.186], [6.341, 9.265, 9.791], [9.066, 6.73, 6.47], [7.105, 5.282, 11.483], [4.341, 6.862, 6.767], [4.889, 5.607, 5.862], [2.834, 10.312, 11.992], [9.337, 5.275, 5.788], [9.734, 3.775, 9.045], [7.855, 7.734, 14.666], [0.046, 7.358, 6.8], [2.965, 7.175, 13.641], [1.842, 5.609, 10.094], [7.828, 9.237, 7.39], [9.065, 8.891, 21.898], [0.912, 0.537, 17.633], [0.969, 5.349, 19.51], [-0.322, 0.141, 21.618], [6.396, 7.14, 22.989], [5.245, 1.891, 23.428], [3.806, 1.889, 21.908], [2.437, 8.882, 23.37], [8.781, 8.898, 19.747], [-0.007, 5.391, 23.434], [1.182, 9.096, 15.839], [5.246, 5.394, 23.428], [6.309, 5.448, 19.34], [6.32, 1.751, 19.486], [6.397, 3.641, 22.994], [2.436, 5.385, 23.382], [8.798, 0.311, 17.696], [-0.322, 3.639, 21.621], [9.062, 1.891, 21.901], [2.081, 7.102, 19.261], [2.4, 0.139, 21.423], [4.926, 3.639, 21.612], [2.437, 1.881, 23.387], [3.558, 5.354, 19.695], [9.064, 5.391, 21.897], [4.594, 1.586, 16.0], [-0.007, 1.888, 23.438], [8.804, 1.801, 19.824], [6.043, -0.061, 17.733], [1.099, 8.914, 19.262], [8.931, 5.307, 16.086], [4.85, 1.64, 17.952], [9.89, 5.425, 17.934], [3.549, 8.795, 19.789], [7.434, 6.538, 16.135], [4.927, 7.137, 21.603], [3.808, 5.387, 21.908], [2.403, 7.127, 21.422], [7.684, 1.894, 23.366], [7.47, 7.253, 19.36], [6.218, 8.878, 19.675], [5.732, 3.516, 17.888], [1.145, 7.136, 23.007], [1.144, 3.636, 23.014], [7.653, 3.641, 21.409], [8.657, 7.248, 17.673], [4.876, 5.397, 17.906], [7.653, 0.145, 21.409], [6.394, 0.141, 22.991], [8.81, 5.511, 19.69], [2.089, 0.211, 19.279], [7.684, 8.891, 23.359], [2.135, 3.72, 19.355], [0.705, 3.683, 17.53], [7.505, 0.06, 19.285], [2.401, 3.628, 21.43], [-0.006, 8.888, 23.435], [3.81, 8.887, 21.9], [8.696, 3.53, 17.952], [1.146, 0.137, 23.009], [3.467, -0.058, 17.79], [-0.319, 7.141, 21.613], [7.265, 3.565, 19.328], [5.246, 8.891, 23.421], [7.685, 5.395, 23.361], [3.513, 1.941, 19.581], [7.655, 7.139, 21.406], [3.489, 7.153, 17.674], [5.73, 5.465, 16.041], [4.924, 0.141, 21.606], [9.995, 1.92, 18.202], [4.804, 8.851, 18.222], [6.456, 3.239, 15.25], [0.959, 2.03, 19.632], [1.676, 9.52, 11.209], [9.941, 3.874, 13.854], [2.236, 7.286, 15.731], [2.585, 0.382, 15.531], [5.598, 7.444, 13.419], [3.166, 3.956, 17.475], [2.433, 0.515, 13.335], [2.889, 4.725, 13.004], [0.795, 6.918, 17.563], [6.648, 0.021, 15.199], [1.776, 5.12, 15.495], [1.844, 2.424, 15.552], [6.027, 10.372, 11.519], [-0.203, 9.04, 17.508]]}, "notes_on_the_results": {"known_limit": "Where our DFT code holds a lanthanide's 4f shell in the core, it uses pslibrary's PAW files with an added f projector. That projector was set by agreement with VASP, so a repeat in VASP isn't wholly independent. "}, "run_times": ["melt and quench of 2 cells with the learned potential PET-MAD, 64 runs (160 atoms): 2,707 to 10,926 s each on 4 vCPUs (AMD EPYC, Intel Xeon).", "r²SCAN relaxation in our DFT code, 126 runs (160 atoms): 123 to 1,698 s each on 16 vCPUs (AMD EPYC, Intel Xeon).", "HSE06 single point in our DFT code, 4 runs (160 atoms): 469 to 783 s each on 16 vCPUs (AMD EPYC, Intel Xeon)."]}